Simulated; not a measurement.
{"formula": "Cu4CoBr6F", "space_group": "Cm", "property": "magnetic ordering temperature, exchange couplings and magnons", "method": {"name": "r²SCAN linear response, with a classical Monte Carlo", "program": "The DFT code and UppASD 6.0.2"}, "notes": ["The spins are turned slightly, with all the electrons free to relax, and the energy is mapped on E = −Σ J e·e over pairs of unit vectors, so a positive J favours parallel spins.", "The response leaves out the U with which the crystal was relaxed.", "The Curie–Weiss temperature is much rougher than an ordering temperature, and can have the wrong sign where couplings compete.", "A coupling's neighbours are the number of such pairs that an atom of its first site has, on average.", "An element's sites are numbered as they come in the structure.", "The remaining notes are on the crystal's structure and ground state.", "r²SCAN binds monovalent Cu in halides too weakly against divalent Cu and the metal, by 0.3 to 0.5 eV for each Cu atom in our tests against measurement. So it makes the real CuCl, CuBr and CuI unstable, and halides with less Cu too stable.", "r²SCAN+U can choose the wrong magnetic order, or give one to a crystal that really has none.", "With a U, an order of the d orbitals can distort a crystal far more than it really does."], "caution": "Some of these results are doubtful; see the notes after them.", "values": {"curie_temperature_K": 54, "mean_field_temperature_K": 59, "curie_weiss_temperature_K": 59, "model_keeps_the_order": true, "magnon_bandwidth_meV": 21, "mean_spins_with_what_they_induce_μB": {"Co": 2.0}, "chief_couplings": [{"pair": "Co–Co", "distance_Å": 7.34, "neighbours": 4, "J_meV": 0.5}, {"pair": "Co–Co", "distance_Å": 7.42, "neighbours": 2, "J_meV": 0.93}, {"pair": "Co–Co", "distance_Å": 7.43, "neighbours": 4, "J_meV": 0.31}, {"pair": "Co–Co", "distance_Å": 7.61, "neighbours": 2, "J_meV": 0.2}, {"pair": "Co–Co", "distance_Å": 10.26, "neighbours": 2, "J_meV": 0.56}, {"pair": "Co–Co", "distance_Å": 10.63, "neighbours": 4, "J_meV": 0.99}]}, "structure": {"cell": {"a": 12.549, "b": 7.612, "c": 7.418, "beta": 125.16}, "sites": [["Cu", "2a", 0, 0, 0], ["Cu", "2a", 0.0461, 0, 0.5927], ["Cu", "4b", 0.2597, 0.2381, 0.0878], ["Co", "2a", 0.3968, 0, 0.7001], ["Br", "2a", 0.1475, 0, 0.398], ["Br", "2a", 0.6361, 0, 0.0381], ["Br", "4b", 0.3525, 0.2554, 0.8798], ["Br", "4b", 0.4303, 0.2276, 0.4786], ["F", "2a", 0.1464, 0, 0.9458]], "relaxed_in": "r²SCAN+U (U = 2.3 eV on Co)", "starting_structure": "a calculated one, made by putting other elements into a structure from the Materials Project or the Crystallography Open Database and relaxing it with the learned potential PET-OMat"}, "ground_state": {"method": "r²SCAN+U", "program": "dft", "energy_above_hull_meV_per_atom": 148, "magnetic_order": "ferromagnetic"}, "notes_on_the_results": {"notes": ["An oxide or a halide without a gap is often a false metal, whose couplings can be far from the real crystal's.", "In this calculation it is a metal. The moments on Cu1 (0.14 μB), Cu3 (0.13 μB) and Cu2 (0.16 μB) count as induced, and not as spins. Induced moments are by Hirshfeld's partitioning.", "All of one atom's couplings add up to: Co +15.3 meV. The model fades them out between 12 and 24 Å, and each sum is of the faded ones, though the chief couplings are given whole. Couplings that aren't listed change these sums markedly.", "In the model this order is stable against every small turn, so no spiral, canting or other order lies lower.", "The magnons are from linear spin-wave theory without anisotropy, and the stiffness D of ħω = Dq² is 298 meV Å², the geometric mean of three principal values that run from 240 to 340. That is an exchange stiffness A of 0.82 pJ/m. But the long waves depend too much on distant couplings for that to be given as a value. The higher magnons would be broadened by the electrons' spin flips.", "The response is on a k-mesh of 343 points, with a smearing of 0.1 eV.", "A metal's distant couplings converge slowly. In our test on 142 metals of up to 16 atoms, by the force theorem, a k-mesh 1.5 times as fine, with the couplings faded out by 36 Å, changed the mean-field temperature by a median 1%. It changed those stiffnesses and magnon speeds that we would give as values by a median 3%, and one in ten by over 14%, and it reversed the order's stability against small turns in 9 of the metals.", "The remaining notes are on the crystal's structure and ground state.", "The crystal's relaxation moved far from the starting structure.", "The crystal's relaxation began in space group F-43m with 12 atoms in the primitive cell, and didn't keep that symmetry.", "The ground state's Fermi level lies about 0.1 eV below a gap of about 1.3 eV, with 1 hole between them for every 12 atoms.", "The crystal comes out as a metal with its U, which suits insulators: a U favours moments, and an order of charges or orbitals that would open a gap can be missed."]}, "run_times": {"this_property": ["r²SCAN single point (12 atoms, 60 k-points, spin-polarised, light settings): 1.8 min on 4 vCPUs (Intel Xeon).", "r²SCAN single point with exchange couplings (12 atoms, 7×7×7 k-mesh, spin-polarised): 6.9 min on 16 vCPUs (Intel Xeon).", "UppASD, classical Heisenberg Monte Carlo temperature scan with the model's ground state and spin waves (1 spin and 98 couplings per cell, supercells of some thousands of spins): 2.4 min on 2 vCPUs (AMD EPYC).", "Together these used 2.0 vCPU-hours."]}}